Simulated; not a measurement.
{"formula": "Ag4TeF10", "space_group": "I4/m", "property": "magnetic ordering temperature, exchange couplings and magnons", "method": {"name": "r²SCAN linear response, with a classical Monte Carlo", "program": "The DFT code and UppASD 6.0.2"}, "notes": ["These values belong to the calculated collinear order, which may well not be the real one, and another order would have others.", "The spins are turned slightly, with all the electrons free to relax, and the energy is mapped on E = −Σ J e·e over pairs of unit vectors, so a positive J favours parallel spins.", "The Curie–Weiss temperature is much rougher than an ordering temperature, and can have the wrong sign where couplings compete.", "A coupling's neighbours are the number of such pairs that an atom of its first site has, on average.", "An element's sites are numbered as they come in the structure.", "The values leave out spin–orbit coupling.", "The remaining notes are on the crystal's structure and ground state.", "Without a U, r²SCAN can turn an insulating oxide or halide with moments into a metal.", "r²SCAN can give a metal moments that are too large, or that the real one lacks, and can choose the wrong order."], "caution": "Some of these results are doubtful; see the notes after them.", "structure": {"cell": {"a": 8.69, "c": 5.447}, "sites": [["Ag", "8h", 0.1949, 0.411, 0], ["Te", "2a", 0, 0, 0], ["F", "4d", 0, 0.5, 0.25], ["F", "16i", 0.1163, 0.1689, 0.2338]], "relaxed_in": "r²SCAN", "starting_structure": "a calculated one from the Alexandria database"}, "values": {"curie_temperature_K": 61, "mean_field_temperature_K": 182, "curie_weiss_temperature_K": 182, "model_keeps_the_order": true, "magnon_bandwidth_meV": 335, "spin_wave_stiffness_meV_Å2": 172, "exchange_stiffness_pJ_per_m": 0.67, "mean_spins_with_what_they_induce_μB": {"Ag": 0.5}, "chief_couplings": [{"pair": "Ag–Ag", "distance_Å": 3.72, "neighbours": 1, "J_meV": 33.9}, {"pair": "Ag–Ag", "distance_Å": 3.79, "neighbours": 4, "J_meV": 2.1}, {"pair": "Ag–Ag", "distance_Å": 3.91, "neighbours": 2, "J_meV": 0.8}, {"pair": "Ag–Ag", "distance_Å": 4.02, "neighbours": 2, "J_meV": 0.9}, {"pair": "Ag–Ag", "distance_Å": 5.45, "neighbours": 2, "J_meV": 0.6}, {"pair": "Ag–Ag", "distance_Å": 5.52, "neighbours": 1, "J_meV": 0.8}]}, "ground_state": {"method": "r²SCAN", "program": "dft", "energy_above_hull_meV_per_atom": 107, "magnetic_order": "ferromagnetic", "kind_of_order_is_decided_in_this_method": false}, "notes_on_the_results": {"notes": ["An oxide or a halide without a gap is often a false metal, whose couplings can be far from the real crystal's.", "In this calculation it is a metal. The moment on F1 (0.17 μB) counts as induced, and not as a spin. Induced moments are by Hirshfeld's partitioning. Divalent silver is like divalent copper, for which KCuF₃ came out over four times too warm, and it has hardly been tested here.", "All of one atom's couplings add up to: Ag +47.2 meV. The model fades them out between 12 and 24 Å, and each sum is of the faded ones, though the chief couplings are given whole.", "In the model this order is stable against every small turn, so no spiral, canting or other order lies lower.", "Moments this small change their size as they turn, which the model leaves out, so the temperatures may be wrong by a factor of two or more.", "The magnons are from linear spin-wave theory without anisotropy. Their stiffness is the geometric mean of three principal values that run from 140 to 270 meV Å². The higher magnons would be broadened by the electrons' spin flips. The model holds these small moments at a fixed size, so its magnons may be far off.", "The response is on a k-mesh of 648 points, with a smearing of 0.1 eV. The DFT code warned that this smearing is too wide for a gap on that mesh, so the couplings may be far from those at 0 K.", "A metal's distant couplings converge slowly. In our test on 142 metals of up to 16 atoms, by the force theorem, a k-mesh 1.5 times as fine, with the couplings faded out by 36 Å, changed the mean-field temperature by a median 1%. It changed those stiffnesses and magnon speeds that we would give as values by a median 3%, and one in ten by over 14%, and it reversed the order's stability against small turns in 9 of the metals.", "The remaining notes are on the crystal's structure and ground state.", "The magnetic order is undecided, since the lowest states are too close to rank with confidence.", "The ground state's Fermi level lies about 0.2 eV below a gap of about 3.3 eV, with 2 holes between them for every 15 atoms."]}, "run_times": {"this_property": ["r²SCAN single point (15 atoms, 81 k-points, spin-polarised, light settings): 11 s on 4 vCPUs (AMD EPYC).", "r²SCAN single point with exchange couplings (15 atoms, 648 k-points, spin-polarised): 7.9 min on 16 vCPUs (Intel Xeon).", "UppASD, classical Heisenberg Monte Carlo temperature scan with the model's ground state and spin waves (4 spins and 2,294 couplings per cell, supercells of some thousands of spins): 3.1 min on 2 vCPUs (AMD EPYC).", "Together these used 2.2 vCPU-hours."]}}